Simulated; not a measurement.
{"formula": "CaS2O7", "space_group": "P-1", "property": "Seebeck coefficient against doping and temperature", "of": {"carriers": "holes"}, "method": {"name": "Boltzmann equation at a constant relaxation time, on HSE06's bands with spin–orbit coupling, as our own script fitted them to its levels and r²SCAN's", "program": "The DFT code and BoltzTraP2 26.3.1", "known_error": "In our only tests with gaps over 1 eV in r²SCAN, on three oxides and TiCoSb, whose gaps reach 2.2 eV, it fell short of all 14 measured coefficients, typically by a third. Our checks add no k-points between the lines that a note describes, so a value can occasionally be off by several times what they show, above all where many bands cross near an edge, as in a supercell."}, "notes": ["Each mass is that of one parabolic band with as many holes and the same conductivity or Seebeck coefficient.", "The values without an axis are for grains of all orientations side by side. In so low a symmetry the axes are the conductivity's principal ones, which are found anew at each doping and temperature.", "While one sign of carrier conducts, the coefficient depends on how the relaxation time changes with energy, and not on its length. The second set of values has scattering in proportion to the density of states, which in doped crystals missed measurements by more, nearly always falling short, and sometimes had the wrong sign.", "Doping only moves the Fermi level in the static crystal's bands, which is crude at 10²¹ per cm³. Phonon drag and polarons are left out, and whether the crystal can be so doped or so heated isn't calculated.", "The remaining notes are on the crystal's structure and ground state.", "The gap in r²SCAN is typically 20 to 30% too narrow, by our tests."], "caution": "Some of these results are doubtful; see the notes after them.", "structure": {"cell": {"a": 5.326, "b": 7.435, "c": 9.003, "alpha": 92.86, "beta": 96.16, "gamma": 107.71}, "sites": [["Ca", "1a", 0, 0, 0], ["Ca", "1h", 0.5, 0.5, 0.5], ["S", "2i", 0.0013, 0.3589, 0.7358], ["S", "2i", 0.3476, 0.7396, 0.8136], ["O", "2i", 0.0806, 0.7938, 0.1697], ["O", "2i", 0.1459, 0.8323, 0.8194], ["O", "2i", 0.1517, 0.3217, 0.6198], ["O", "2i", 0.2071, 0.5634, 0.3162], ["O", "2i", 0.2116, 0.5225, 0.8563], ["O", "2i", 0.4251, 0.7237, 0.6654], ["O", "2i", 0.4338, 0.194, 0.0669]], "relaxed_in": "r²SCAN", "starting_structure": "a guess, made by putting other elements into another crystal's structure, and relaxing or resizing it with learned potentials"}, "values": {"net_doping_per_cm3": [1e+18, 1e+19, 1e+20, 1e+21], "seebeck_coefficient_microvolt_per_K": {"300 K": [749, 550, 352, 150], "600 K": [811, 613, 415, 217], "900 K": [852, 653, 455, 258]}, "seebeck_coefficient_with_scattering_by_density_of_states_microvolt_per_K": {"300 K": [738, 540, 341, 139], "600 K": [819, 621, 423, 230], "900 K": [881, 682, 484, 290]}, "seebeck_coefficient_by_axis_microvolt_per_K": {"best conducting": {"300 K": [752, 554, 355, 153], "600 K": [817, 619, 421, 224], "900 K": [862, 663, 465, 268]}, "second": {"300 K": [729, 531, 331, 126], "600 K": [781, 583, 384, 185], "900 K": [819, 621, 422, 225]}, "third": {"300 K": [872, 673, 474, 262], "600 K": [871, 673, 474, 269], "900 K": [876, 678, 479, 276]}}, "conductivity_over_relaxation_time_1e18_per_ohm_m_s": {"300 K": [0.0011, 0.011, 0.11, 0.92], "600 K": [0.00057, 0.0057, 0.057, 0.51], "900 K": [0.0004, 0.004, 0.04, 0.38]}, "conductivity_over_relaxation_time_by_axis_1e18_per_ohm_m_s": {"best conducting": {"300 K": [0.0019, 0.019, 0.19, 1.6], "600 K": [0.001, 0.01, 0.099, 0.9], "900 K": [0.00073, 0.0073, 0.073, 0.69]}, "second": {"300 K": [0.0013, 0.013, 0.13, 0.99], "600 K": [0.00054, 0.0054, 0.053, 0.46], "900 K": [0.00033, 0.0033, 0.033, 0.3]}, "third": {"300 K": [0.00016, 0.0016, 0.017, 0.18], "600 K": [0.00017, 0.0017, 0.017, 0.17], "900 K": [0.00015, 0.0015, 0.015, 0.15]}}, "fermi_level_below_the_valence_band_top_eV": {"300 K": [-0.19, -0.13, -0.07, -0.01], "600 K": [-0.43, -0.31, -0.19, -0.06], "900 K": [-0.67, -0.49, -0.31, -0.13]}, "conductivity_mass_in_electron_masses": {"300 K": [25, 25, 26, 31], "600 K": [49, 49, 50, 55], "900 K": [70, 70, 70, 75]}, "seebeck_mass_in_electron_masses": {"300 K": [7.2, 7.2, 7.1, 6.1], "600 K": [5.9, 5.9, 5.8, 5.6], "900 K": [5.3, 5.3, 5.3, 5.2]}, "highest_power_factor_over_relaxation_time_1e10_W_per_m_K2_s": {"300 K": 2.3, "600 K": 2.4, "900 K": 2.5}, "doping_at_that_power_factor_per_cm3": {"300 K": 6e+20, "600 K": 1e+21, "900 K": 1e+21}, "seebeck_coefficient_at_that_power_factor_microvolt_per_K": {"300 K": 198, "600 K": 217, "900 K": 258}, "gap_of_these_bands_eV": 7.68}, "ground_state": {"method": "r²SCAN", "program": "dft", "energy_above_hull_meV_per_atom": 0, "magnetic_order": "none"}, "notes_on_the_results": {"notes": ["The holes are so heavy that they may hop rather than move in bands, which the calculation assumes.", "The bands are r²SCAN's, corrected by a fit to HSE06's own levels at 40 k-points. Near the edges the fit misses a point that is left out of it by about 2 meV, on average.", "The bands have a gap of 7.68 eV, against a gap of 6.53 eV in r²SCAN with spin–orbit coupling.", "Within 0.3 eV of their top, the valence bands have maxima at the zone-boundary point k = (0, 0.5, 0) (one valley) and at the zone-boundary point k = (0.5, 0, −0.5) (one valley, 0.08 eV lower). Here k is in the reciprocal axes of the conventional cell. Valleys with a barrier of under 15 meV between them count as one. Where two bands cross, the interpolation can make the crossing look like a valley.", "The sums count the calculated bands' states within 1.2 eV of the band edges, with BoltzTraP2's limit on the Fermi function's argument (fd._FD_XMAX) set to 60. For the second set, our script finds the mean squared velocity at each energy in bins of 0.005 meV, on up to eight randomly shifted k-meshes.", "BoltzTraP2 interpolated the bands from 554 k-points that symmetry leaves distinct, and misses further points near the edges by about 1 meV. The crystal's lattice planes lie up to 8.9 Å apart, so each k-point near a band edge was put on a line of 12 across the zone, at right angles to those planes. As a check, the sums were repeated with lines of half as many, and with a Fourier series that is smoother from one line to the next, each time with other random shifts. That changes the given tables of Seebeck coefficients and conductivities by 2% or less, with a coefficient's size taken as at least 86 μV/K and at most 500.", "The highest power factor is sought among the dopings of 10¹⁷ to 10²¹ per cm³ that give the coefficient the carriers' own sign, and leave the Fermi level within 0.5 eV of the gap. At 600 and 900 K it is still rising at one of those limits."]}, "run_times": {"this_property": ["r²SCAN+SOC single point with band energies, 4 runs (20 atoms, 30 k-points): from 18 s (bands at 10 k-points) to 69 s (bands at 107 k-points) on 16 vCPUs (AMD EPYC), summing to 2.8 min.", "Gaussian-process model of a hybrid's correction to the bands, 3 runs: 1 to 2 s each on 4 vCPUs (AMD EPYC), summing to 4 s.", "HSE06+SOC single point with band energies, 3 runs (20 atoms, 18 k-points, light settings): from 57 s (bands at 9 k-points) to 69 s (bands at 12 k-points) on 32 vCPUs (AMD EPYC), summing to 3.1 min.", "r²SCAN+SOC single point with band energies, 4 runs (20 atoms, 30 k-points, bands at 99 k-points): 71 s to 4.4 min each on 16 vCPUs (Intel Xeon), summing to 10 min.", "BoltzTraP2, band interpolation and Boltzmann transport, 3 runs (20 atoms, 14 bands): from 29 s (554 irreducible k-points) to 35 s (329 irreducible k-points) on 4 vCPUs (AMD EPYC), summing to 96 s.", "BoltzTraP2, band interpolation and search for valleys (20 atoms, 14 bands, 164 irreducible k-points): 6 s on 4 vCPUs (AMD EPYC).", "Together these used 5.2 vCPU-hours."]}}